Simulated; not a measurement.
{"formula": "Ca2GeSiN4", "space_group": "I-4", "property": "point defect", "of": {"defect": "Li on Ca's site", "site": ["Ca", "2a", 0, 0, 0]}, "method": {"name": "HSE06 supercell at one k-point, with the atoms held where r²SCAN left them after a search in PBEsol, and corrected for its size", "program": "VASP 6.6.1, with our DFT code for the band gap and the permittivities, and pydefect 0.10.1 for the correction", "known_error": "Only two deep acceptors' levels were checked, which were 0.06 and 0.13 eV deeper than measured; it binds localised holes less deeply than our study in r²SCAN, by up to 2 eV in the widest gaps."}, "notes": ["This Li has no valence electron left to give once the defect's charge is −1, so at +1 the further holes are on the host's atoms. Only the nearest neighbours are listed, so longer bonds may be left out.", "The remaining notes are on the crystal's structure and ground state.", "The gap in r²SCAN is typically 20 to 30% too narrow, by our tests."], "caution": "Some of these results are doubtful; see the notes after them.", "values": {"host_band_gap_eV": 5.01, "stable_charges": [1, 0, -1], "further_charges_may_be_stable": true, "transition_levels": [{"charges": "+1/0", "above_valence_band_eV": null, "below_conduction_band_eV": null}, {"charges": "0/-1", "above_valence_band_eV": null, "below_conduction_band_eV": null}]}, "structure": {"cell": {"a": 5.327, "c": 7.068}, "sites": [["Ca", "2a", 0, 0, 0], ["Ca", "2c", 0, 0.5, 0.25], ["Ge", "2b", 0, 0, 0.5], ["Si", "2d", 0, 0.5, 0.75], ["N", "8g", 0.1591, 0.2599, 0.6295]], "relaxed_in": "r²SCAN", "starting_structure": "a calculated one from the Open Quantum Materials Database"}, "ground_state": {"method": "r²SCAN", "program": "our DFT code", "energy_above_hull_meV_per_atom": 16, "magnetic_order": "none"}, "notes_on_the_results": {"notes": ["Charges from +3 to −1 were calculated, in a supercell of 64 atoms whose images lie 10.3 Å apart. There, at one mean-value k-point, away from Γ, VASP relaxed 16 defect structures with PBEsol, and then, with r²SCAN, the best at each charge that the defect held. A relaxation stops, often at its first step in the second functional, once it is predicted to gain under 4 meV more in the first or 8 meV in the second, and that gain is counted. One that runs out of steps may have up to 50 meV left. The size correction (after Kumagai and Oba) uses a static permittivity of 11 to 21 by axis. Of two sites it is on the one that is lowest at a charge of −1, by 0.07 eV in PBEsol. Its other charges were started only there, and on another site its levels may differ.", "VASP then ran HSE06 on three of the defect's structures and on the perfect cell, with the atoms held. Those are the states that were stable in r²SCAN or might become so, and the hybrid hasn't tested any other charge. The valence-band top is the perfect cell's highest level, moved by r²SCAN's step from its k-point to the true top, and the gap of 5.0 eV is HSE06's by our DFT code.", "A carrier is widely spread in the hybrid. In so small a cell its exchange with itself and the size correction then make its level too deep, so that isn't settled. In our tests such acceptors came out 0.15 to 0.35 eV deeper than measured.", "As the Fermi level rises through the gap, the defect's charge goes from +1 to 0, then −1. (+1/0) isn't settled, and came out 0.23 eV above the valence-band top and 4.78 eV below the conduction-band bottom. (0/−1) isn't settled, and came out 0.37 eV above the valence-band top and 4.64 eV below the conduction-band bottom.", "Counting from the valence-band top, the study from r²SCAN's energies, in the same gap, has (0/−1) at 0.57 eV. That study's energy at a charge of 0 isn't plain r²SCAN's, whose self-interaction tends to spread a carrier. The trapped hole's energy is taken from its orbital, as calculated in the same structure without that carrier.", "At a charge of −1, it has 4 N at 2.31 Å, where Ca had 4 N at 2.40 Å. At a charge of 0, with one unpaired electron and 46% of the atoms' spin on one N, it has 4 N at 2.23 to 2.46 Å, where Ca had 4 N at 2.40 Å. At a charge of +1, it has 4 N at 2.07 to 2.32 Å, where Ca had 4 N at 2.40 Å, and two N have formed a bond of 1.70 Å.", "At a charge of 0 a carrier has a wide orbital, which in so small a cell gains up to 0.16 eV too much by exchange with itself, so it may be bound that much less. With self-interaction taken out, the study in r²SCAN traps a hole 0.57 eV from the valence-band top, at a charge of 0. Methods can differ by half an eV or more on such a carrier, even on one structure.", "No starting structure put a second hole into the first one's distortion, so a state with two may lie lower than any here, which would deepen its level or add one.", "HSE06 often makes so wide a gap too narrow, by a few tenths of an eV or, in the widest, by over 2 eV, so levels may lie further from one edge or both than is given, and one just inside the true gap may be missed.", "The remaining notes are on the crystal's structure and ground state.", "The crystal lies 16 meV per atom above another structure of this formula, one from our own calculations in space group Pc."]}, "run_times": {"this_property": ["Our DFT code, r²SCAN single point (8 atoms, 108 k-points): 5 s on 4 vCPUs (AMD EPYC).", "Our DFT code, HSE06 single point with band energies (8 atoms, 4×4×4 k-mesh, bands at 2 k-points): 15 s on 16 vCPUs (AMD EPYC).", "Our DFT code, r²SCAN single point with band energies (8 atoms, 6×6×6 k-mesh, bands at 4 k-points): 7 s on 4 vCPUs (AMD EPYC).", "Our DFT code, r²SCAN DFPT Γ-point phonons, permittivity and Born charges with their ground state (8 atoms, 108 k-points, further k-points of its own for the field's response): 13 s on 16 vCPUs (AMD EPYC).", "pydefect, finite-size charge corrections, 25 runs: 2 to 3 s each on 4 vCPUs, summing to 51 s.", "Its runs, timed or not, include those on the perfect crystal, and the semilocal search for the defect's structures."]}}